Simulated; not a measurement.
{"property": "local vibrational modes of a defect", "host": "bulk 2H-MoS₂", "formula": "MoS2", "defect": "Nb on a site of Mo paired with O on a site of S", "symbol": "Nb_Mo–O_S", "charge": "-1", "space_group_of_the_host": "P6_3/mmc", "series": ["Local modes of O on a site of S paired with another defect, in bulk 2H-MoS₂", "Local modes of Nb_Mo–O_S in bulk 2H-MoS₂, by charge", "Local modes of Nb_Mo–O_S(-1) across hosts"], "method": "Every value is calculated by DFT, and not measured, in the plane-wave PAW program VASP 6.6.1, and is in the meta-GGA r²SCAN unless it's under another method's name. The cell has 72 sites, on the measured lattice (Physical Review B 65, 0921051, 2002), with one mean-value k-point, a cutoff of 500 eV and the PAW files Mo_sv_GW, Nb_sv_GW, O_GW_new and S_GW. Its charge has a uniform background, and its forces no correction for that. Each run began with a rough one in PBEsol, from neutral atoms, whose mismatch in charge can set off a BRMIX warning there. The form and spin that it starts from were the lowest at this charge in HSE06, in a search of many sites, shapes and spins in our DFT code, on an earlier build, in which this charge is stable for some Fermi levels. That leaves out states whose carrier spreads into the host's bands. Such a search misses a lower form in about 4% of cases. r²SCAN relaxed that start, and moved the light atom (O#1) by ±0.02 Å along three axes. The other force constants began as the perfect supercell's in r²SCAN, with guessed springs for new bonds. Those that a local mode needs were then calculated, by further moves along it, until at least 95% of it lay along calculated moves. That analysis is by our own code. To compare methods, the screened hybrid HSE06 and the GGAs PBEsol and RPBE were each set to relax the defect in that cell, and to move it there along the highest of those modes, up to three (only the highest of a degenerate set), allowing for a small change in their shape. All keep that one lattice. Each method's own would change its values. There is no dispersion term, spin–orbit coupling, temperature or zero-point expansion of the lattice.", "lab_check": "For modes of heavier atoms, r²SCAN passed a check against 45 measured lines in semiconductors, with none in an oxide. It found no mode for one. Its harmonic values of the rest were 2.0% off on average and 9% at worst, and its changes between defects in one host were 8% off, with the right sign in 269 of the 270 that were over 3%. HSE06 was about 2% off, and PBEsol and RPBE 3 to 4% too low. Over both H and heavier atoms, 45 isotope shifts were 4.6% off. Most of the measured lines were read in abstracts, reviews and tables, and no mode in a gap of the host's bands was among them.", "known_error": "In 95 defects in oxides, nitrides and other crystals with wide gaps, a cell of about twice this size changed local modes by 0.5% on average and 2.6% at most, but for one that relaxed otherwise. A 2×2×2 k-mesh changed those of about 120 defects by 0.2% on average and 3% at most. Harder PAW files at 950 eV changed 115 defects' modes by 0.5% on average and 7% at most. Moving every atom changed three defects' by at most 0.2%. A mode near a band's edge can count as local in one cell and not in another, and one can be missed if it's weakly localised, above all in a gap, or if it lies mostly on a displaced neighbour. Under 1,000 cm⁻¹ HSE06's values, which come from its forces, are now and then rough. ", "definitions": "A local mode here lies outside the perfect crystal's phonon bands (over 1% above their top, or in a gap and 2.5% clear of them), and has at least 30% of its kinetic energy on the light atoms and their neighbours. The defect's other atoms may have modes of their own, which are given apart, and only where they were calculated and lie over 2% above the bands. The point group is that of the atoms within about 3 Å of the defect, to 0.05 Å. Modes that it makes degenerate are given as one, at their mean, since the cell's shape and its k-points can split them, and can lower the point group too. Wavenumbers are harmonic unless they're called anharmonic, and are for each element's commonest isotope. Whether a mode shows in infrared absorption or Raman scattering isn't calculated. A light atom's force constants and own wavenumbers are with every other atom held, along its three principal axes, and aren't lines of a spectrum. Its quartiles are those of the wavenumbers among which its kinetic energy along that axis is shared once all atoms move. Inside the host's bands these are rough, since they rest mostly on the perfect crystal's force constants, and are no sharp lines. A small v is a vacancy.", "structure_in_r²SCAN": {"shape": "One Nb lies on a 6-fold site of Mo, with 1 O at 2.08 Å, 5 S at 2.44 to 2.45 Å and 2 Mo at 3.05 Å. One O lies 0.50 Å from a 3-fold site of S, with 2 Mo at 2.06 Å and 1 Nb at 2.08 Å. Those two atoms are 2.08 Å apart.", "point_group": "Cs", "atoms_Å": {"O#1": "0.000 0.000 0.000", "Mo#2": "1.525 0.863 -1.090", "Mo#3": "-1.527 0.863 -1.090", "Nb#4": "-0.001 -1.782 -1.068"}, "largest_force_left_eV/Å": 0.006}, "electrons_in_r²SCAN": {"net_spin_μB": 0, "least_gap_within_one_spin_at_the_k_point_eV": 1.28, "energies_of_other_net_spins_above_it_unrelaxed_eV": {"2 μB": 1.29}}, "top_of_the_host's_phonon_bands_in_r²SCAN": "476 cm⁻¹, from the force constants of a perfect cell of 120 sites. Those lack the long-range field of the longest longitudinal optical waves, which may lie higher, or in a gap. Without that field a gap among the optical bands can also close, and a mode in it then isn't listed.", "local_modes": [{"r²SCAN_wavenumber_cm⁻¹": 550, "degeneracy": 1, "lies": "15% above the host's phonon bands", "shares_of_its_kinetic_energy": {"O#1": 0.83, "Mo#2": 0.04, "Mo#3": 0.03, "Nb#4": 0.03}, "moves_for_a_longest_of_1": {"O#1": "0.00 0.00 1.00", "Mo#2": "0.04 0.03 -0.06", "Mo#3": "-0.04 0.03 -0.06", "Nb#4": "0.00 -0.06 -0.06"}, "changes_of_bonds_with_those_moves": {"O#1–Mo#2": 0.61, "O#1–Mo#3": 0.6, "O#1–Nb#4": 0.59}, "direction_of_O#1's_move": "0° from the c axis", "isotopes_in_r²SCAN": [{"change": "¹⁸O in place of ¹⁶O at O#1", "wavenumber_cm⁻¹": 524, "shift_cm⁻¹": -25.5}], "by_method_cm⁻¹": {"r²SCAN": 550, "HSE06": 560, "PBEsol": 538, "RPBE": 529}, "methods'_range_as_%_of_their_mean": 5.9}, {"r²SCAN_wavenumber_cm⁻¹": 491, "degeneracy": 1, "lies": "3% above the host's phonon bands, but so near them that the longest longitudinal optical waves, which the cell lacks, may reach it", "shares_of_its_kinetic_energy": {"O#1": 0.86, "Mo#2": 0.05, "Mo#3": 0.04, "Nb#4": 0.02}, "moves_for_a_longest_of_1": {"O#1": "-1.00 -0.07 0.00", "Mo#2": "0.08 0.01 -0.04", "Mo#3": "0.08 0.00 0.04", "Nb#4": "0.07 0.01 0.00"}, "changes_of_bonds_with_those_moves": {"O#1–Mo#2": 0.85, "O#1–Mo#3": -0.79}, "direction_of_O#1's_move": "90° from the c axis", "isotopes_in_r²SCAN": [{"change": "¹⁸O in place of ¹⁶O at O#1", "no_value": "It then mixes with other modes, or no longer counts as local."}], "by_method_cm⁻¹": {"r²SCAN": 491, "HSE06": 499, "PBEsol": 486, "RPBE": 474}, "methods'_range_as_%_of_their_mean": 5.1}, {"r²SCAN_wavenumber_cm⁻¹": 486, "degeneracy": 1, "lies": "2% above the host's phonon bands, but so near them that the longest longitudinal optical waves, which the cell lacks, may reach it", "shares_of_its_kinetic_energy": {"O#1": 0.87, "Nb#4": 0.04, "Mo#3": 0.03, "Mo#2": 0.03}, "moves_for_a_longest_of_1": {"O#1": "-0.07 1.00 0.01", "Mo#2": "0.00 -0.07 0.03", "Mo#3": "0.01 -0.07 0.03", "Nb#4": "0.00 -0.09 -0.03"}, "changes_of_bonds_with_those_moves": {"O#1–Mo#2": -0.4, "O#1–Mo#3": -0.52, "O#1–Nb#4": 0.95}, "direction_of_O#1's_move": "89° from the c axis", "isotopes_in_r²SCAN": [{"change": "¹⁸O in place of ¹⁶O at O#1", "no_value": "It then mixes with other modes, or no longer counts as local."}], "by_method_cm⁻¹": {"r²SCAN": 486, "HSE06": 493, "PBEsol": 480, "RPBE": 470}, "methods'_range_as_%_of_their_mean": 4.9}, {"r²SCAN_wavenumber_cm⁻¹": 253, "degeneracy": 1, "lies": "in the gap between the host's phonon bands, from 241 to 287 cm⁻¹", "motion": "It's mostly a motion of other atoms, with under a tenth of its kinetic energy on O#1.", "shares_of_its_kinetic_energy": {"Mo#2": 0.2, "Mo#3": 0.19, "Nb#4": 0.18}, "moves_for_a_longest_of_1": {"O#1": "0.00 -0.03 -0.66", "Mo#2": "0.88 0.48 -0.04", "Mo#3": "-0.88 0.46 -0.03", "Nb#4": "-0.02 -0.99 -0.02"}, "changes_of_bonds_with_those_moves": {"O#1–Mo#2": 0.53, "O#1–Mo#3": 0.52, "O#1–Nb#4": 0.49}}], "light_atoms_in_r²SCAN": [{"atom": "O#1", "neighbours_Å": {"Mo#2": 2.064, "Mo#3": 2.065, "Nb#4": 2.077}, "principal_axes": [{"axis": "0.00 0.00 1.00", "force_constant_eV/Å²": 15.7, "own_wavenumber_cm⁻¹": 516, "quartiles_cm⁻¹": [550, 550, 550]}, {"axis": "0.99 0.13 0.00", "force_constant_eV/Å²": 12.9, "own_wavenumber_cm⁻¹": 468, "quartiles_cm⁻¹": [490, 490, 490]}, {"axis": "-0.13 0.99 0.00", "force_constant_eV/Å²": 12.7, "own_wavenumber_cm⁻¹": 465, "quartiles_cm⁻¹": [490, 490, 490]}]}], "bonds_by_method_Å": {"mean from O#1 to Mo#2 and Mo#3": {"r²SCAN": 2.064, "HSE06": 2.057, "PBEsol": 2.059, "RPBE": 2.079}}, "host_crystal": {"primitive_cell_Å": ["3.1690 0.0000 0.0000", "-1.5845 2.7444 0.0000", "0.0000 0.0000 12.3240"], "supercell_matrices": {"72 sites": [[2, 4, 0], [2, -2, 0], [-1, 0, -1]]}}, "run_times": ["r²SCAN relaxation, force constants and local modes, in VASP, in the small cell (72 atoms): 3,345 s on 16 vCPUs (Intel Xeon).", "HSE06 relaxation and displacements, in VASP, in the small cell (72 atoms): 7,243 s on 32 vCPUs (AMD EPYC).", "PBEsol relaxation and displacements, in VASP, in the small cell (72 atoms): 825 s on 16 vCPUs (Intel Xeon).", "RPBE relaxation and displacements, in VASP, in the small cell (72 atoms): 510 s on 16 vCPUs (AMD EPYC).", "r²SCAN single point at another spin, in VASP, in the small cell (72 atoms): 319 s on 16 vCPUs (AMD EPYC)."]}